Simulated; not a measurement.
{"step": "SiI3N(CH3)2* → SiI2N(CH3)2* + I*", "face": "tetragonal MoSi₂(110)", "about": "Part of a network of reactions for the thermal atomic layer deposition of MoSi2 on itself. The slab was cut from the crystal at rev-vdW-DF2's lattice (a = 3.215, c = 7.867 Å), and is 6.8 Å thick, with its lowest 50% of atoms held and Mo and Si outermost. In rev-vdW-DF2 its surface energy is 8% above that of the lowest face that was tried, (112), at chemical potentials midway between those of the film's equilibria with its two neighbouring solids. In rev-vdW-DF2's tests of this slab with Cl, CO and an adatom, a finer k-mesh than the energies' moved an energy of adsorption by up to 0.005 eV (0.2%), a wider cell (where the site was the same) by 0.007 eV (0.3%), and more held layers by 0.04 eV (2.1%), where the percentages are of those energies' mean size. The film is taken to be this form of the crystal, though it may grow in another, or be amorphous.", "method": "Plane-wave PAW DFT in our DFT code. rev-vdW-DF2 made the structures and vibrations, from starts that learned potentials proposed, and r²SCAN+rVV10, optB88-vdW and RPBE are single points on those structures. optB88-vdW is close kin to rev-vdW-DF2, so their agreement shows little, and RPBE has no dispersion, so it binds large fragments too weakly. A star marks what is adsorbed. Each fragment is alone in its cell on a clean face, where a film that grows is crowded and rough. Energies are electronic, with no zero-point energy unless they say so. The slab is Mo28Si56, with its lowest 42 atoms held, in a cell of 1.25 nm² by 27.5 Å, with a dipole correction. Its k-mesh is 2×2 shifted for structures and 3×3 for energies, which are extrapolated from a Gaussian smearing of 0.2 eV. Each energy had a search for lower electronic states. rev-vdW-DF2's also tested for a magnet, and the other methods have spin only where it found one. Wavenumbers are with the slab held still, so by the reduced mass the stretch of a bond to one of its atoms is too low, by up to about half where that atom is much the lighter. Reactants and products are each at their lowest found, and apart, from runs that aren't among those timed here. For a metal complex that any cycle doses, a whole silane, H2, O2, O3 and N2O, that is only among the forms in which it lands from the gas. Free molecules and solids were relaxed in rev-vdW-DF2 too, in cells and meshes of their own, and each method has one cutoff for them and the slab. Atoms count as bonded within 1.22 times the sum of their covalent radii plus 0.1 Å, and hollows of different stacking aren't told apart.", "search": "The learned potential PET-MAD began 18 scans and 40 guesses with the bonds half made, and refined the lowest, which it also tried at 24 other places. Another learned potential climbed from 32 copies of the lowest tops. DFT tried 2 of the lowest paths, and a lower one may exist. Moves between sites and conformers are taken to be faster than the step. One calculator jumped between all these structures, which is the likely cause of any warning on its trajectory's energy.", "known_errors": ["Against 15 barriers of small molecules on Ru, Rh, Ir and NiAl, derived from measurements (three are those of functionals that match molecular beams, one of them RPBE), the mean absolute error was 0.41 eV (46% of the mean size) in rev-vdW-DF2, 0.50 (55%) in r²SCAN+rVV10, 0.35 (39%) in optB88-vdW and 0.16 (18%) in RPBE. On average rev-vdW-DF2 put the 7 from the gas 0.56 eV (77%) too low, the 5 splittings on the surface 0.29 eV (31%) too low and the 3 recombinations 0.28 eV (22%) too high. In rev-vdW-DF2, 29 differences between them of over 0.2 eV (0.87 on average) were 58% off, and 86% had the right sign. So rev-vdW-DF2 missed our pass mark (0.2 eV and 25%, with differences under 50% off and 85% right in sign). RPBE met it. Trends between faces are barely tested. No measured case had a halogen, a precursor or a large ligand, or was on Mo or a silicide.", "A random 162 steps were searched again on PET-MAD alone, about three times as hard and from another seed. In rev-vdW-DF2 its top was over 0.1 eV lower (about 14% of a typical barrier) in 24, and that much higher in 11. Only 10 of the lower ones were converged saddles that lead to the products, and those were at most 0.5 eV lower.", "As a test of the program alone, VASP made r²SCAN+rVV10 single points on the same structures for 1099 steps of smaller fragments without spin. Its barriers differed from our DFT code's by a mean 0.004 eV (0.6% of their mean size), and by at most 0.03."], "outcome": "On the lowest proposed path DFT couldn't converge this step's saddle, so the barrier is only an estimate, which may be too high or too low. The top is no stationary point: DFT relaxed it with its reacting coordinates held where PET-MAD's path was highest, and with springs on any other bond within the adsorbate that was about to part. ", "in_rev-vdW-DF2": {"apart": {"SiI3N(CH3)2*": "Si to 1 Si; I to 1 Mo (×3)", "SiI2N(CH3)2*": "Si to 1 Mo and 1 Si; I to 1 Mo (×2)", "I*": "I to 1 Mo"}, "at_the_top": {"bonds_to_the_slab_Å": {"Si10–Si(s)": [2.48], "I11–Mo(s)": [2.91], "I12–Mo(s)": [2.85], "I13–Mo(s)": [2.85]}, "own_bonds_Å": {"C1–N5": 1.47, "N5–C6": 1.46, "N5–Si10": 1.72, "Si10–I11": 2.62, "Si10–I13": 2.68}, "bader_charge_e": -0.62, "bader_charges_e": {"C1": 0.33, "N5": -1.46, "C6": 0.35, "Si10": 1.29, "I11": -0.39, "I12": -0.45, "I13": -0.37}, "work_function_eV": {"clean": 4.45, "with_it": 4.09}, "d_band_centre_of_the_bonded_atoms_when_clean_eV": -0.11, "largest_move_of_a_slab_atom_Å": 0.34, "wavenumbers_cm-1": "32i 1 29 37 47 67 83 91 98 103 115 131 144 169 188 219 239 293 357 393 657 963 1048 1068 1114 1140 1262 1393 1419 1420 1431 1440 1459 2895 2907 2944 2962 3013 3037"}}, "notes": ["Past the top further bonds part, to give SiIN(CH3)2* + 2 I*, so the path doesn't end at the equation's products, and any backward rate follows only from detailed balance."], "run_times": ["a search for a fragment's poses with the learned potential PET-MAD (97 atoms): 1,532 s on 16 vCPUs (Intel Xeon).", "a search for a step's saddles with the learned potential PET-MAD (97 atoms): 1,098 s on 16 vCPUs (Intel Xeon).", "rev-vdW-DF2 search for a saddle and its ends in our DFT code, with the learned potential PET-MAD choosing the steps, 2 runs (97 atoms): 158 to 5,127 s each on 16 vCPUs (AMD EPYC, Intel Xeon).", "rev-vdW-DF2 relaxation of a slab in our DFT code (84 atoms): 23 s on 16 vCPUs (AMD EPYC).", "rev-vdW-DF2 single point on a slab in our DFT code, with a search for lower electronic states, 3 runs (84 to 97 atoms): 55 to 389 s each on 16 vCPUs (AMD EPYC, Intel Xeon).", "r²SCAN+rVV10 single point on a slab in our DFT code, with a search for lower electronic states, 2 runs (84 to 97 atoms): 185 to 308 s each on 16 vCPUs (Intel Xeon).", "optB88-vdW single point on a slab in our DFT code, with a search for lower electronic states, 2 runs (84 to 97 atoms): 57 to 65 s each on 16 vCPUs (AMD EPYC, Intel Xeon).", "RPBE single point on a slab in our DFT code, with a search for lower electronic states, 2 runs (84 to 97 atoms): 38 to 76 s each on 16 vCPUs (AMD EPYC, Intel Xeon).", "searches for saddles and their ends with a learned potential, and not DFT (97 atoms): 28 s on one shared H100.", "rev-vdW-DF2 force constants of an adsorbate by finite differences in our DFT code, 3 runs (97 atoms): 401 to 561 s each on 16 vCPUs (AMD EPYC, Intel Xeon)."]}